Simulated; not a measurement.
{"formula": "RhIr2Te6", "space_group": "C2/m", "property": "optical response and colour of a metal", "method": {"name": "r²SCAN", "program": "dft", "known_error": "In our tests on 21 metals, its reflectance near 633 nm missed the measured one by 4 percentage points in the median, but by 19 to 28 in copper, TiN and AuAl₂, and in an earlier test by 38 in VN."}, "notes": ["The spectrum is that of independent particles, without local fields or spin–orbit coupling. The free electrons' damping isn't calculated, but taken as 0.1 eV. The transitions between bands are smeared by 0.1 eV, and their lifetimes, which would smooth peaks and dips, are left out.", "A reflectance is a flat surface's at normal incidence, and the colour is that of its mirror reflection in daylight. They and ε are means over polarisations. The film is free-standing and has that mean ε, and the sunlight is AM1.5G. The sphere is far smaller than the wavelength, and a value for a range is a mean over photon energy.", "The lowest plasmon is taken as the first energy at which ε₁ rises through zero with an ε₂ under 2, or under 5 if that zero is sharp. The strongest peak of energy loss can lie far higher. Over 8 eV ε₁ often grazes zero, so the plasmon can be many eV wide, and another zero could have counted. Its energy hasn't been tested against measurement."], "structure": {"cell": {"a": 20.03, "b": 4.027, "c": 5.412, "beta": 90.28}, "sites": [["Rh", "2a", 0, 0, 0], ["Ir", "4i", 0.3407, 0, 0.5064], ["Te", "4i", 0.1205, 0, 0.2114], ["Te", "4i", 0.2184, 0, 0.7371], ["Te", "4i", 0.4561, 0, 0.2814]], "relaxed_in": "r²SCAN", "starting_structure": "a calculated one, made by putting other elements into a structure from the Materials Project or the Crystallography Open Database and relaxing it with the learned potential PET-OMat"}, "values": {"unscreened_plasma_energy_of_free_electrons_eV": 2.34, "least_unscreened_plasma_energy_over_polarisations_eV": 1.35, "polarisation_of_plasmon_and_onset": "in the direction in which the crystal conducts best", "lowest_plasmon_eV": 19.18, "interband_onset_eV": null, "reflectance_percent": {"450 nm": 54, "550 nm": 50, "633 nm": 48, "650 nm": 48}, "permittivity_at_633_nm": {"ε1": 16, "ε2": 18}, "interband_ε2": {"0.5 eV": 18, "0.75 eV": 14, "1 eV": 19, "1.25 eV": 17, "1.5 eV": 14, "2 eV": 18, "3 eV": 20, "5 eV": 7.5}, "colour_CIELAB": {"L*": 76, "a*": -1, "b*": -3, "C*": 3}, "sunlight_absorbed_by_an_opaque_piece_percent": 51, "daylight_through_a_10_nm_film_percent": 20, "width_of_hyperbolic_range_eV": 0.04, "absorption_of_a_small_sphere_in_water_um2_per_um3": {"400 to 700 nm": 9.1, "700 to 1350 nm": 3.7}, "mean_interband_ε2_from_800_to_2500_nm": 16}, "ground_state": {"method": "r²SCAN", "program": "dft", "energy_above_hull_meV_per_atom": 2, "magnetic_order": "none"}, "notes_on_the_results": {"notes": ["The free electrons' plasma energy is 2.34 eV (3.0 at 43° from a, 2.4 along b and 1.4 at 43° from c). The plasmon is given for light polarised in the direction in which the crystal conducts best. That polarisation's ε₁ first rises through zero at 0.69 eV, but with an ε₂ of 27 that is too damped to count as a plasmon. The lowest zero that is sharp, or has little loss, is the plasmon at 19.18 eV.", "Up to 8 eV, the mean ε₂ of the transitions between bands has local peaks of 19 at 1.1 eV and 23 at 2.6 eV. For light polarised in the direction in which the crystal conducts best, the ε₂ of the transitions between bands is already over 1 at 0.3 eV, the lowest energy that is looked at, so no onset is given. A clear window, in which it stays under 1 just above the plasmon, is looked for only where the plasmon lies under 5 eV.", "At 633 nm, depending on the polarisation, the reflectance runs from 46 to 49%, a contrast of 4 points by the unrounded values.", "The absorption of a small sphere of it in water has no strong, clear peak between 0.5 and 5 eV, but rises to 64 μm² per μm³ by 5 eV. The sphere's plasmon needs ε₁ near −3.5 and a small ε₂.", "From 5.05 eV to 6.12 eV, ε₁ is negative for one polarisation and positive for another, and that is the widest of several such stretches. But to count as hyperbolic it has to be larger in size than ε₂ in both, and no such range is 0.05 eV wide. Within that stretch it comes nearest at 5.88 eV, where ε is −1.6 + 6.9i nearly perpendicular to the ab plane and 2.1 + 7.8i along b."]}, "run_times": {"this_property": ["r²SCAN single point with independent-particle optics (9 atoms, 336 k-points, 168-point k-mesh for the optics, 151 bands, k·p interpolation between the k-points): 42 s on 16 vCPUs (AMD EPYC)."]}}